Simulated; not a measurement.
{"material": "amorphous SiO₂/largely crystalline HfO₂ with an oxide layer of 75% Al and 25% Ca", "family": "dipole layers between amorphous silica and largely crystalline hafnia", "design": {"dopant": "Ca", "codopant": "Al", "share": 75}, "added_cations_1e14_per_cm2": {"Al": 5.44, "Ca": 1.81}, "method": "Learned potentials made this structure. NEP89 quenched the two films, and PET-MAD relaxed them, and then, with every mass set to 25 u, melted the middle of the stack at 5000 K, held it at 3200 K for 4.5 ps, cooled it to 1400 K in 9 ps and then to 100 K, and relaxed it. r²SCAN at 500 eV (PAW, Γ point, dipole correction) then relaxed it for up to 12 steps, towards 0.12 eV/Å. Atoms tagged 0 stayed where the potentials put them, and those tagged 2 moved as one body. The undoped stacks' and crystalline oxides' values were calculated beforehand in the DFT code, with the same PAW files. A threshold shift is the vacuum step of a blank, which is the same stack with a layer of HfO₂, less this stack's.", "check_against_measurements": "This method missed its check: for six elements, differences between mean shifts were 0.32 V off, where 0.25 was allowed and predicting no change gives 0.44. That supports a large change's direction, and not its size. The other quantities are unchecked. Measured with Al alone, in other stacks: +40 mV for each 10¹⁴/cm² (Suarez-Segovia et al., IEEE Electron Device Letters), and +0.12 V for 0.56 nm of its oxide (Zheng et al., IEEE Transactions on Electron Devices, 2022). No measured shift was compared for Ca.", "limits": "There is no silicon channel, gate metal or fixed charge, and the layer was put at the interface by hand. The potentials have no explicit long-range electrostatics. PET-MAD's energies favour large dipoles more than r²SCAN's do, so it probably exaggerates differences between layers. The slab's free faces can set its gap. The melt's height is fixed by an assumed volume for each oxide, which the added thickness mostly repeats.", "note": "This is one small glass. Its step scatters from glass to glass by 0.6 to 1.2 V, depending on the layer, so only the mean of many is a prediction. A state's shares are as the DFT code divides it among the atoms, and another division would give other shares.", "zero_of_the_shifts": "The blank only adds HfO₂ to HfO₂, which should shift nothing, yet its vacuum step lies 0.26 ± 0.05 V from that of the stack with no layer, for an unknown cause. So the zero of these shifts is unsure by about that much, and those from the blank were mostly more negative than the measured ones. This layer's mean shift is negative from the blank and positive from the stack with no layer, so the calculation doesn't show which way it moves a threshold.", "threshold_shift_of_all_cells_V": {"mean": -0.211, "standard_error": 0.076, "cells": 126, "mean_from_the_stack_with_no_layer": 0.06}, "r2SCAN": {"vacuum_step_hafnia_less_silica_eV": -0.675, "slab_gap_eV": 4.292, "highest_filled_state_shares": {"Si": 0.0, "O": 0.95, "Hf": 0.05, "Al": 0.0, "Ca": 0.0}, "lowest_empty_state_shares": {"Si": 0.0, "O": 0.42, "Hf": 0.57, "Al": 0.0, "Ca": 0.0}, "threshold_shift_V": -0.573, "largest_force_left_eV_per_angstrom": 0.087, "dopants": {"Al": {"effective_coordination_number": 4.07, "oxygen_bond_angstrom": 1.792, "share_of_its_oxygens_on_Si": 0.25, "share_of_its_oxygens_on_Hf": 0.7}, "Ca": {"effective_coordination_number": 4.36, "oxygen_bond_angstrom": 2.311, "share_of_its_oxygens_on_Si": 0.22, "share_of_its_oxygens_on_Hf": 0.67}}, "Si_O_Si_bridges": 43, "oxygens_on_one_Si": 10, "O_O_bonds": 0}, "structure_from_the_learned_potentials": {"cell_angstrom": [10.5, 10.5, 29.0], "elements": "Si O O O O O O Si O Si O O Si O Si Si O O O O O O O Si O Si Si Si O Si O O Si O Si O O O Si Si O O O O O O Si Si O O O O O O Si Si O O O O O Si Si O O O O Si O Si O Si Hf O O Hf O O Hf Hf Hf O O Hf O O Hf O O O O O O Hf Hf O O Hf O O O O O O O O Hf O O Hf O O Hf Hf O O Hf O O O O O O Hf O Hf O O O Hf O O O Hf Hf Hf Hf O O O O O Hf Hf O O Al O Al O Al Ca O O O Al O Al O O Al Ca O", "tags": "1110101010101110100110010101011000111110100101100001110011010011010000012111122211122211212122121112111211122212212212112221211112122121212122221111111111111111111", "positions_angstrom": [[8.658, 3.376, 14.624], [3.311, 1.771, 9.929], [10.069, 4.196, 14.607], [4.388, 4.452, 6.37], [2.377, 7.482, 12.2], [7.135, 4.186, 6.302], [1.437, 1.323, 11.781], [8.097, 5.47, 6.678], [7.948, 3.618, 13.113], [2.338, 1.19, 6.114], [6.394, 1.199, 10.149], [5.652, 2.505, 7.747], [5.628, 7.648, 9.918], [6.813, 6.571, 10.256], [0.131, 5.361, 13.569], [0.326, 8.301, 8.739], [8.174, 10.065, 11.375], [5.387, 7.601, 8.347], [7.51, 8.94, 7.281], [9.109, 9.421, 16.897], [4.986, 7.825, 13.373], [2.685, 3.723, 8.082], [7.8, 0.941, 7.871], [0.244, 1.638, 10.736], [9.202, 10.196, 5.725], [8.885, 3.812, 11.749], [0.176, 9.542, 6.057], [7.529, 5.365, 16.659], [9.549, 5.746, 5.977], [2.971, 0.993, 11.344], [10.094, 4.821, 12.091], [5.148, 8.707, 6.085], [6.307, 1.23, 8.519], [0.181, 9.492, 7.671], [2.761, 8.325, 10.89], [4.199, 5.012, 13.279], [9.568, 8.308, 9.769], [4.167, 7.383, 10.606], [7.321, 5.264, 9.415], [5.132, 10.328, 6.342], [7.721, 4.04, 15.748], [1.743, 5.409, 6.142], [5.978, 4.854, 8.583], [9.467, 2.358, 11.393], [0.517, 6.892, 7.949], [9.915, 6.776, 13.756], [10.144, 8.393, 13.755], [0.481, 6.482, 6.375], [0.49, 7.967, 5.589], [2.345, 2.781, 5.656], [3.814, 0.568, 5.796], [6.086, 9.109, 10.312], [1.703, 8.371, 9.662], [10.329, 0.191, 10.178], [2.765, 4.144, 6.512], [6.256, 7.944, 7.017], [7.827, 4.252, 10.592], [3.844, 1.702, 12.481], [8.501, 5.274, 8.253], [10.239, 2.642, 17.298], [6.557, 0.323, 5.679], [7.849, 10.387, 6.61], [6.623, 10.363, 11.138], [10.374, 8.928, 12.222], [1.267, 0.123, 5.484], [0.85, 2.594, 9.582], [5.297, 0.058, 7.967], [2.272, 2.344, 8.827], [1.971, 1.234, 7.697], [5.749, 4.013, 7.193], [7.004, 6.656, 6.398], [9.581, 9.46, 10.932], [9.957, 2.238, 23.08], [1.658, 0.454, 19.938], [7.05, 4.199, 19.888], [10.073, 5.815, 19.254], [7.324, 1.241, 17.131], [3.559, 3.987, 23.507], [2.117, 7.486, 21.985], [4.708, 5.735, 23.073], [9.331, 0.951, 16.608], [5.884, 0.057, 12.523], [6.888, 8.784, 17.785], [9.956, 5.737, 23.089], [5.957, 5.736, 21.488], [5.999, 0.485, 23.455], [0.286, 2.148, 19.334], [2.05, 2.505, 18.347], [8.808, 7.489, 23.516], [0.747, 0.719, 15.888], [8.811, 0.494, 23.515], [9.662, 0.543, 18.823], [8.809, 3.986, 23.511], [4.706, 9.233, 23.079], [7.562, 8.597, 15.816], [0.707, 9.231, 21.504], [6.063, 5.064, 17.365], [1.562, 2.522, 16.311], [2.285, 2.767, 14.367], [0.75, 3.989, 23.453], [4.701, 7.496, 19.194], [4.071, 5.092, 18.801], [1.157, 5.742, 18.216], [3.235, 9.234, 21.691], [7.305, 7.488, 19.881], [7.238, 0.049, 19.831], [2.908, 6.768, 18.294], [8.486, 2.239, 21.692], [0.751, 0.488, 23.454], [7.372, 7.488, 21.982], [4.85, 2.4, 17.795], [3.559, 7.486, 23.506], [9.958, 9.237, 23.091], [6.058, 5.86, 19.388], [8.486, 9.24, 21.704], [3.231, 5.736, 21.69], [5.558, 0.966, 16.337], [0.714, 2.236, 21.498], [1.684, 5.447, 13.876], [2.949, 7.705, 16.563], [0.705, 5.74, 21.502], [3.238, 2.235, 21.697], [6.0, 3.992, 23.454], [3.206, 0.774, 18.48], [3.56, 0.484, 23.51], [5.55, 9.303, 19.347], [8.566, 5.664, 17.88], [10.105, 8.079, 19.302], [2.11, 7.74, 19.867], [7.374, 0.489, 21.987], [4.668, 10.098, 17.574], [8.484, 5.739, 21.701], [5.999, 7.482, 23.45], [2.233, 9.472, 15.901], [7.37, 3.989, 21.982], [8.536, 9.249, 18.89], [4.706, 2.236, 23.086], [7.407, 6.65, 15.715], [5.96, 2.242, 21.503], [10.073, 3.916, 19.769], [0.75, 7.488, 23.463], [5.96, 9.232, 21.497], [2.121, 3.985, 21.981], [2.123, 0.485, 21.983], [3.224, 4.268, 16.188], [8.754, 9.001, 14.286], [5.097, 9.496, 13.703], [6.109, 9.808, 15.157], [4.472, 4.078, 17.414], [4.457, 0.398, 19.922], [3.504, 1.464, 14.256], [6.566, 2.143, 19.242], [5.106, 2.121, 14.744], [1.885, 9.69, 17.937], [0.899, 8.738, 14.695], [3.842, 6.701, 12.813], [8.825, 1.825, 14.862], [2.966, 4.425, 14.422], [3.538, 10.16, 14.324], [3.201, 9.885, 11.171], [1.087, 9.179, 19.559], [5.608, 3.089, 12.791], [3.132, 1.139, 16.283]]}, "structure_after_r2SCAN": {"cell_angstrom": [10.5, 10.5, 29.0], "elements": "Si O O O O O O Si O Si O O Si O Si Si O O O O O O O Si O Si Si Si O Si O O Si O Si O O O Si Si O O O O O O Si Si O O O O O O Si Si O O O O O Si Si O O O O Si O Si O Si Hf O O Hf O O Hf Hf Hf O O Hf O O Hf O O O O O O Hf Hf O O Hf O O O O O O O O Hf O O Hf O O Hf Hf O O Hf O O O O O O Hf O Hf O O O Hf O O O Hf Hf Hf Hf O O O O O Hf Hf O O Al O Al O Al Ca O O O Al O Al O O Al Ca O", "tags": "1110101010101110100110010101011000111110100101100001110011010011010000012111122211122211212122121112111211122212212212112221211112122121212122221111111111111111111", "positions_angstrom": [[8.691, 3.748, 14.67], [3.326, 1.789, 9.91], [10.186, 4.454, 14.633], [4.388, 4.452, 6.37], [2.189, 7.553, 12.049], [7.135, 4.186, 6.302], [1.459, 1.386, 11.793], [8.097, 5.47, 6.678], [8.01, 3.989, 13.152], [2.338, 1.19, 6.114], [6.364, 1.215, 10.146], [5.652, 2.505, 7.747], [5.601, 7.688, 9.914], [6.769, 6.584, 10.257], [0.189, 5.637, 13.568], [0.326, 8.301, 8.739], [8.118, 10.134, 11.414], [5.387, 7.601, 8.347], [7.51, 8.94, 7.281], [8.932, 9.78, 16.931], [4.511, 7.964, 13.59], [2.685, 3.723, 8.082], [7.8, 0.941, 7.871], [0.247, 1.752, 10.79], [9.202, 10.196, 5.725], [8.966, 4.03, 11.794], [0.176, 9.542, 6.057], [7.377, 5.739, 16.706], [9.549, 5.746, 5.977], [2.995, 1.067, 11.349], [10.186, 5.059, 12.1], [5.148, 8.707, 6.085], [6.307, 1.23, 8.519], [0.181, 9.492, 7.671], [2.755, 8.41, 10.828], [4.136, 5.156, 13.321], [9.597, 8.391, 9.807], [4.129, 7.517, 10.54], [7.318, 5.296, 9.416], [5.132, 10.328, 6.342], [7.808, 4.483, 15.785], [1.743, 5.409, 6.142], [5.978, 4.854, 8.583], [9.563, 2.563, 11.527], [0.517, 6.892, 7.949], [9.906, 6.997, 13.806], [10.041, 8.633, 13.802], [0.481, 6.482, 6.375], [0.49, 7.967, 5.589], [2.345, 2.781, 5.656], [3.814, 0.568, 5.796], [6.138, 9.131, 10.254], [1.726, 8.487, 9.576], [10.233, 0.348, 10.208], [2.765, 4.144, 6.512], [6.256, 7.944, 7.017], [7.903, 4.349, 10.606], [3.854, 1.863, 12.451], [8.501, 5.274, 8.253], [10.078, 2.998, 17.286], [6.557, 0.323, 5.679], [7.849, 10.387, 6.61], [6.561, 10.381, 11.147], [10.318, 9.119, 12.268], [1.267, 0.123, 5.484], [0.864, 2.646, 9.59], [5.297, 0.058, 7.967], [2.272, 2.344, 8.827], [1.971, 1.234, 7.697], [5.749, 4.013, 7.193], [7.004, 6.656, 6.398], [9.54, 9.58, 10.944], [9.737, 2.675, 23.096], [1.46, 0.882, 19.948], [6.839, 4.597, 19.917], [9.893, 6.24, 19.352], [7.134, 1.593, 17.098], [3.339, 4.424, 23.522], [1.897, 7.923, 22.0], [4.488, 6.172, 23.088], [9.165, 1.294, 16.645], [5.751, -0.011, 12.498], [6.696, 9.182, 17.796], [9.735, 6.175, 23.104], [5.737, 6.173, 21.503], [5.779, 0.922, 23.47], [0.111, 2.552, 19.325], [1.868, 2.885, 18.32], [8.588, 7.926, 23.531], [0.564, 1.034, 15.896], [8.591, 0.931, 23.53], [9.466, 0.948, 18.841], [8.588, 4.423, 23.526], [4.486, 9.67, 23.094], [7.398, 8.939, 15.856], [0.487, 9.668, 21.519], [5.91, 5.328, 17.341], [1.39, 2.829, 16.28], [2.157, 3.0, 14.307], [0.53, 4.426, 23.468], [4.523, 7.875, 19.231], [3.917, 5.471, 18.791], [0.961, 6.168, 18.301], [3.015, 9.671, 21.706], [7.102, 7.946, 19.905], [7.038, 0.461, 19.841], [2.736, 7.156, 18.363], [8.266, 2.676, 21.706], [0.531, 0.925, 23.469], [7.152, 7.925, 21.997], [4.663, 2.728, 17.796], [3.339, 7.923, 23.521], [9.738, 9.674, 23.106], [5.916, 6.264, 19.376], [8.265, 9.677, 21.719], [3.011, 6.173, 21.705], [5.37, 1.255, 16.339], [0.494, 2.674, 21.513], [1.782, 5.784, 13.871], [2.789, 8.056, 16.631], [0.485, 6.178, 21.517], [3.018, 2.672, 21.712], [5.78, 4.43, 23.469], [3.028, 1.168, 18.497], [3.34, 0.921, 23.525], [5.355, 9.694, 19.374], [8.282, 6.13, 18.006], [9.911, 8.49, 19.348], [1.924, 8.172, 19.896], [7.153, 0.926, 22.002], [4.459, 10.438, 17.6], [8.264, 6.176, 21.716], [5.779, 7.919, 23.465], [2.073, 9.813, 15.954], [7.15, 4.426, 21.997], [8.333, 9.643, 18.925], [4.486, 2.673, 23.101], [7.191, 7.009, 15.755], [5.74, 2.679, 21.518], [9.904, 4.325, 19.755], [0.529, 7.925, 23.478], [5.74, 9.669, 21.512], [1.901, 4.423, 21.996], [1.902, 0.922, 21.998], [3.059, 4.512, 16.204], [8.631, 9.196, 14.318], [4.857, 9.622, 13.751], [5.903, 10.072, 15.166], [4.306, 4.413, 17.44], [4.272, 0.804, 19.938], [3.383, 1.715, 14.204], [6.368, 2.541, 19.252], [4.95, 2.426, 14.739], [1.685, 10.078, 17.969], [0.778, 9.009, 14.745], [3.371, 6.796, 13.092], [8.73, 2.186, 14.883], [2.946, 4.561, 14.456], [3.364, 10.44, 14.335], [3.192, 9.958, 11.196], [0.889, 9.598, 19.578], [5.563, 3.412, 12.83], [2.962, 1.45, 16.282]]}, "run_times": ["melt and quench of 2 cells with the learned potential PET-MAD, 64 runs (163 atoms): 1,989 to 5,285 s each on 4 vCPUs (AMD EPYC, Intel Xeon).", "r²SCAN relaxation, 127 runs (163 atoms): 100 to 832 s each on 16 vCPUs (AMD EPYC, Intel Xeon).", "HSE06 single point, 4 runs (163 atoms): 403 to 799 s each on 16 vCPUs (AMD EPYC, Intel Xeon)."]}